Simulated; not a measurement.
{"formula": "V2Fe3Ge2", "space_group": "R3m", "property": "band gap under pressure", "method": {"name": "r²SCAN, from cells of slightly less and more volume with the shape and atoms relaxed, at 0 K", "program": "dft", "known_error": "In our tests of r²SCAN on nine mostly stiff crystals without moments, the gap's dE/d ln V was on average 1.0 eV from the measured one and its dE/dP 7 meV per GPa, though a soft crystal's error per GPa can be many times that."}, "notes": ["The remaining notes are on the crystal's structure and ground state.", "r²SCAN puts the magnetic metals Cr, Fe and Co too low in energy beside many of their compounds, so one that has been made can seem unstable, most of all where that element is among its competing phases.", "In an intermetallic compound, boride, carbide or silicide of a transition metal, the gap in r²SCAN can be too wide as well as too narrow."], "caution": "Some of these results are doubtful; see the notes after them.", "values": {"gap_slope_with_pressure_meV_per_GPa": -1.1, "gap_slope_with_log_volume_eV": 0.26, "least_direct_gap_slope_with_log_volume_eV": -0.23, "hydrostatic_bulk_modulus_GPa": 227}, "structure": {"cell": {"a": 3.95, "c": 19.142}, "sites": [["V", "3a", 0, 0, 0], ["V", "3a", 0, 0, 0.4904], ["Fe", "3a", 0, 0, 0.1226], ["Fe", "3a", 0, 0, 0.6177], ["Fe", "3a", 0, 0, 0.8707], ["Ge", "3a", 0, 0, 0.2522], ["Ge", "3a", 0, 0, 0.7414]], "relaxed_in": "r²SCAN", "starting_structure": "a calculated one from the Open Quantum Materials Database"}, "ground_state": {"method": "r²SCAN", "program": "dft", "energy_above_hull_meV_per_atom": 86, "band_gap_eV": 0.46, "magnetic_order": "none"}, "notes_on_the_results": {"notes": ["With 2% less and more volume (steps of 0.02 in ln V), and the shape and atoms relaxed, the pressure changes by +4.74 and −4.33 GPa, which is a bulk modulus of 227 GPa. Each 1% of volume changes a by 0.32% and c by 0.35%.", "The r²SCAN gap changes by −5 meV when squeezed and by +5 meV when stretched, so dE/d ln V is 0.26 eV and dE/dP is −1.1 meV per GPa.", "The least direct gap changes by +5 meV when squeezed and by −5 meV when stretched, so its dE/d ln V is −0.23 eV and its dE/dP is 1.0 meV per GPa.", "A slope of under 1 eV in the volume is within the method's error, so even its sign is unsure."]}, "run_times": {"this_property": ["r²SCAN relaxation in a fixed cell, 5 runs (7 atoms, 500 k-points): from 18 s (2 steps) to 42 s (5 steps) on 4 vCPUs (AMD EPYC), summing to 2.4 min.", "r²SCAN single point with band energies, 3 runs (7 atoms, 256 k-points): from 10 s (bands at 36 k-points) to 11 s (bands at 47 k-points) on 4 vCPUs (AMD EPYC), summing to 32 s.", "Together these used 12 vCPU-minutes."]}}